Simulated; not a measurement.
{"material": "amorphous Hf₀.₅Mg₀.₅O₀.₉₁N₀.₃₉ on InGaAs₂", "family": "amorphous insulators on silicon, germanium and other cubic channels", "design": {"channel": "InGaAs2", "host": "Hf", "guest": "Mg", "share": 0.5, "nitrogen": 0.3}, "what": "one periodic stack of amorphous Hf₀.₅Mg₀.₅O₀.₉₁N₀.₃₉ and InGaAs₂(001), with two interfaces", "formula": "Ga24Hf34In24Mg34As40N30O69", "method": "A stack is periodic, with two abrupt interfaces on InGaAs₂(001), and has no native oxide, interlayer, hydrogen or fixed charge. Both of the channel's faces end in Ga and In. The insulator has just enough extra anions to take the electrons of the faces' cut bonds. The channel is an unstrained, ordered cell of eight atoms, and not a random alloy. The insulator was melted and quenched between the faces by the learned potential PET-MAD, with every mass set to 25 u, under restraints that keep the channel whole, its back bonds free of anions, the anions apart and the film unpolarised. Then r²SCAN relaxed it for up to about eight steps at one k-point, with the channel's inner planes held, and lined up the two sides by the potentials at their atoms. The insulator's edges are medians over 6 cells of the glass alone, which PET-MAD quenched and r²SCAN relaxed. They are from PBE0 with 1/ε∞ of exact exchange, in one snapshot of PET-MAD's zero-point and 300 K vibrations. The channel's edges are HSE06's at r²SCAN's lattice, with the valence edge raised as spin–orbit coupling raises r²SCAN's. The code is our DFT code, but for the channel's lattice and spin–orbit shift and the glass's ε∞, which are VASP's.", "check_against_measurements": {"summary": "This method failed its check, against internal photoemission from one group on 12 channels and photoemission from seven groups on silicon. Between channels, a change in the insulator's conduction edge over the channel's valence edge was 0.68 eV off (root mean square), where 0.5 was allowed and predicting no change gives 0.70. A change of insulator was 0.69 eV off for electrons, against 0.64, and 0.87 for holes, against 0.92. Without silica, both were about twice as far off as predicting no change. Against internal photoemission, the conduction edges of insulators other than silica lay 0.5 eV too low on silicon, on average, and 0.5 eV too high on germanium. Barriers for holes were 0.7 eV too high on average, and Al₂O₃'s and HfO₂'s on silicon 0.9 to 2.3 eV too high. Nine of the alloy channels weren't compared, SiGe among them. The channel's gap, which the barrier for electrons subtracts, is unchecked, as are the density, the permittivity and the bonds.", "properties": {}}, "caveats": ["The potential feels no long-range field, and it sets where the ions near the interface end up, and so the interface's dipole. Melting eight pairs again in r²SCAN moved their mean barriers by up to 0.7 eV, and the standard errors leave that out.", "A stack has a gap if r²SCAN gives it over 0.3 eV at its one k-point. The others are averaged in, and the mean is unsound if they are the majority.", "By our own rule, a cell is partly crystallised if its cations' strongest Bragg peak is over half a perfect crystal's. Glassy ones have 0.15 to 0.4 of it, and some lie between.", "The hybrid's gaps of these glasses can miss those of real films by about 2 eV either way. Silica's is 9.9 eV against a measured 8.9 (Afanas'ev and Stesmans, 2000)."], "against_photoemission": "This very pair wasn't compared. In the check's HfO₂ on InGaAs₂, the insulator's conduction edge over the channel's valence edge is within 0.1 eV of one group's measured value, and the barrier for holes is 0.55 eV above what follows from that group's gap of the insulator. Nitrogen moves the valence edge, and this design may miss by another amount.", "this_stack": {"electron_barrier_ev": 2.012, "hole_barrier_ev": 1.824, "r2scan_gap_at_one_k_point_ev": 1.399}, "mean_of_all_stacks": {"electron_barrier_ev": 2.397, "hole_barrier_ev": 1.441, "percent_with_a_gap": 100.0}, "partly_crystallised": false, "strongest_bragg_peak_of_the_cations": 0.175, "mean_atom_of_the_channel_faces": {"bonds_to_insulator_anions": 2.125, "bonds_to_insulator_cations": 0.5, "bonds_along_the_face": 0.0, "share_with_under_four_bonds": 0.062}, "largest_force_left_ev_angstrom": 0.038, "quench_ps": 13.8, "structure_from_learned_potential": {"lattice_angstrom": [[11.782, 0.0, 0.0], [0.0, 11.782, 0.0], [0.0, 0.0, 32.28]], "sites_fractional": [["Ga", 0.9707, 0.9835, 0.4554], ["In", 0.2828, 0.2594, 0.4594], ["Ga", 0.0108, 0.5073, 0.4438], ["In", 0.3042, 0.8014, 0.4548], ["Ga", 0.5343, 0.9895, 0.4537], ["In", 0.7179, 0.209, 0.4487], ["Ga", 0.3898, 0.544, 0.4856], ["In", 0.7611, 0.7341, 0.4488], ["As", 0.1207, 0.3594, 0.4116], ["As", 0.4039, 0.1274, 0.4096], ["As", 0.1187, 0.878, 0.4165], ["As", 0.381, 0.6255, 0.4138], ["As", 0.5985, 0.3748, 0.4178], ["As", 0.8833, 0.1192, 0.4071], ["As", 0.6209, 0.8572, 0.4058], ["As", 0.888, 0.617, 0.4007], ["Ga", 0.9994, 0.2475, 0.3633], ["In", 0.2537, 0.0086, 0.3674], ["Ga", 0.0093, 0.7582, 0.364], ["In", 0.2479, 0.498, 0.3659], ["Ga", 0.5059, 0.2557, 0.3647], ["In", 0.7486, 0.9961, 0.3624], ["Ga", 0.4974, 0.7416, 0.3633], ["In", 0.7335, 0.4802, 0.3654], ["As", 0.1151, 0.125, 0.3194], ["As", 0.385, 0.375, 0.3194], ["As", 0.1151, 0.625, 0.3194], ["As", 0.385, 0.875, 0.3194], ["As", 0.6151, 0.125, 0.3194], ["As", 0.885, 0.375, 0.3194], ["As", 0.6151, 0.625, 0.3194], ["As", 0.885, 0.875, 0.3194], ["Ga", 0.0, 0.0, 0.2737], ["In", 0.25, 0.25, 0.2737], ["Ga", 0.0, 0.5, 0.2737], ["In", 0.25, 0.75, 0.2737], ["Ga", 0.5, 0.0, 0.2737], ["In", 0.75, 0.25, 0.2737], ["Ga", 0.5, 0.5, 0.2737], ["In", 0.75, 0.75, 0.2737], ["As", 0.1151, 0.375, 0.2281], ["As", 0.385, 0.125, 0.2281], ["As", 0.1151, 0.875, 0.2281], ["As", 0.385, 0.625, 0.2281], ["As", 0.6151, 0.375, 0.2281], ["As", 0.885, 0.125, 0.2281], ["As", 0.6151, 0.875, 0.2281], ["As", 0.885, 0.625, 0.2281], ["Ga", 0.0, 0.25, 0.1825], ["In", 0.25, 0.0, 0.1825], ["Ga", 0.0, 0.75, 0.1825], ["In", 0.25, 0.5, 0.1825], ["Ga", 0.5, 0.25, 0.1825], ["In", 0.75, 0.0, 0.1825], ["Ga", 0.5, 0.75, 0.1825], ["In", 0.75, 0.5, 0.1825], ["As", 0.1151, 0.125, 0.1369], ["As", 0.385, 0.375, 0.1369], ["As", 0.1151, 0.625, 0.1369], ["As", 0.385, 0.875, 0.1369], ["As", 0.6151, 0.125, 0.1369], ["As", 0.885, 0.375, 0.1369], ["As", 0.6151, 0.625, 0.1369], ["As", 0.885, 0.875, 0.1369], ["Ga", 0.006, 0.0005, 0.0888], ["In", 0.2465, 0.2548, 0.091], ["Ga", 0.9977, 0.5005, 0.0908], ["In", 0.2484, 0.75, 0.0889], ["Ga", 0.5045, 0.9977, 0.0947], ["In", 0.7503, 0.2528, 0.0878], ["Ga", 0.4926, 0.5093, 0.0889], ["In", 0.7508, 0.7493, 0.0917], ["As", 0.1243, 0.3923, 0.043], ["As", 0.3872, 0.1195, 0.0522], ["As", 0.1172, 0.8769, 0.0396], ["As", 0.3742, 0.6263, 0.0398], ["As", 0.6198, 0.3953, 0.0419], ["As", 0.8986, 0.1352, 0.0396], ["As", 0.6276, 0.8903, 0.0479], ["As", 0.8756, 0.6178, 0.045], ["Ga", 0.0013, 0.2883, 0.9957], ["In", 0.2823, 0.9888, 0.9988], ["Ga", 0.9932, 0.7371, 0.9993], ["In", 0.2122, 0.5304, 0.9829], ["Ga", 0.5093, 0.2434, 0.0116], ["In", 0.8043, 0.9685, 0.9993], ["Ga", 0.497, 0.7731, 0.0048], ["In", 0.7129, 0.5528, 0.9885], ["Mg", 0.9048, 0.6583, 0.7849], ["N", 0.5709, 0.6128, 0.707], ["Mg", 0.4795, 0.3499, 0.5279], ["Hf", 0.5391, 0.4067, 0.8633], ["N", 0.9203, 0.3774, 0.9552], ["Hf", 0.0134, 0.8545, 0.8554], ["N", 0.5032, 0.3685, 0.7976], ["Mg", 0.0181, 0.0408, 0.6717], ["O", 0.2425, 0.4537, 0.8215], ["O", 0.6334, 0.3318, 0.9074], ["O", 0.9934, 0.6507, 0.681], ["Mg", 0.5703, 0.008, 0.965], ["Hf", 0.2758, 0.041, 0.6148], ["Mg", 0.1182, 0.0886, 0.536], ["O", 0.7911, 0.5822, 0.7487], ["N", 0.2683, 0.0703, 0.9394], ["O", 0.3242, 0.0316, 0.734], ["Mg", 0.2744, 0.8508, 0.8341], ["O", 0.9151, 0.2625, 0.8037], ["O", 0.0934, 0.0067, 0.5887], ["N", 0.4582, 0.5484, 0.874], ["O", 0.7096, 0.5219, 0.5847], ["Hf", 0.908, 0.5062, 0.708], ["O", 0.414, 0.7227, 0.57], ["Mg", 0.0378, 0.9514, 0.764], ["O", 0.6946, 0.2393, 0.6349], ["Hf", 0.3801, 0.9517, 0.9125], ["N", 0.2756, 0.1541, 0.5657], ["O", 0.8575, 0.8497, 0.5655], ["O", 0.9229, 0.9101, 0.6463], ["O", 0.0527, 0.1098, 0.7322], ["Mg", 0.8628, 0.4543, 0.5198], ["Mg", 0.7798, 0.0982, 0.6282], ["Mg", 0.5131, 0.9878, 0.6278], ["O", 0.8308, 0.3034, 0.4922], ["Mg", 0.5104, 0.2661, 0.6165], ["O", 0.6073, 0.1668, 0.9754], ["Mg", 0.0941, 0.5311, 0.8231], ["N", 0.2959, 0.4046, 0.5039], ["O", 0.7069, 0.939, 0.9443], ["O", 0.139, 0.8597, 0.8974], ["N", 0.7096, 0.4786, 0.8337], ["Mg", 0.8454, 0.3691, 0.8427], ["O", 0.0594, 0.2417, 0.555], ["Mg", 0.7677, 0.6288, 0.8629], ["Mg", 0.6933, 0.7279, 0.7264], ["Hf", 0.3383, 0.3926, 0.776], ["Mg", 0.1808, 0.714, 0.9183], ["N", 0.3051, 0.3056, 0.7159], ["Hf", 0.908, 0.1814, 0.7519], ["Mg", 0.2121, 0.1634, 0.7407], ["O", 0.5104, 0.0095, 0.5644], ["Mg", 0.4672, 0.9725, 0.7697], ["Hf", 0.361, 0.0593, 0.5203], ["N", 0.766, 0.4692, 0.6662], ["Hf", 0.9604, 0.5317, 0.9299], ["N", 0.0879, 0.8484, 0.7145], ["O", 0.4715, 0.1106, 0.8152], ["N", 0.391, 0.2925, 0.8839], ["O", 0.8662, 0.8645, 0.4784], ["O", 0.4563, 0.1917, 0.505], ["N", 0.8777, 0.3538, 0.575], ["O", 0.1718, 0.3256, 0.6229], ["N", 0.5043, 0.538, 0.5279], ["O", 0.7933, 0.8616, 0.7364], ["O", 0.3549, 0.9107, 0.6461], ["O", 0.2639, 0.2329, 0.792], ["O", 0.0864, 0.2126, 0.9538], ["Mg", 0.519, 0.2231, 0.9265], ["N", 0.4184, 0.9138, 0.4851], ["Mg", 0.5996, 0.1342, 0.5385], ["Hf", 0.7249, 0.7678, 0.9371], ["Mg", 0.1732, 0.5351, 0.5179], ["N", 0.5963, 0.6887, 0.9678], ["N", 0.8746, 0.7598, 0.832], ["Hf", 0.0998, 0.5989, 0.6245], ["Hf", 0.434, 0.1905, 0.6985], ["N", 0.0703, 0.6405, 0.9612], ["O", 0.9792, 0.012, 0.8687], ["O", 0.9992, 0.4526, 0.6469], ["O", 0.6373, 0.724, 0.6015], ["Hf", 0.2463, 0.7582, 0.5612], ["O", 0.6189, 0.9073, 0.8176], ["Hf", 0.5284, 0.7697, 0.8379], ["Hf", 0.4014, 0.5496, 0.5834], ["N", 0.417, 0.1339, 0.6408], ["O", 0.2207, 0.1019, 0.4871], ["O", 0.6877, 0.3365, 0.7521], ["Mg", 0.1369, 0.0374, 0.8974], ["Hf", 0.946, 0.6929, 0.5297], ["Hf", 0.645, 0.4956, 0.7782], ["O", 0.1472, 0.7689, 0.6164], ["Mg", 0.2102, 0.3931, 0.6763], ["Mg", 0.4608, 0.4792, 0.6931], ["O", 0.7026, 0.1473, 0.8252], ["O", 0.9808, 0.4575, 0.8691], ["O", 0.8922, 0.0283, 0.7862], ["Hf", 0.2428, 0.3141, 0.5661], ["O", 0.1962, 0.5585, 0.6765], ["Hf", 0.6436, 0.642, 0.5473], ["Mg", 0.9143, 0.8015, 0.693], ["O", 0.2995, 0.7484, 0.7167], ["Hf", 0.2555, 0.91, 0.698], ["N", 0.673, 0.9735, 0.6496], ["O", 0.404, 0.2841, 0.9704], ["Hf", 0.5936, 0.2118, 0.7851], ["Mg", 0.8636, 0.5121, 0.6121], ["Mg", 0.7522, 0.8354, 0.6243], ["Hf", 0.0379, 0.3013, 0.9027], ["Hf", 0.3229, 0.1724, 0.8439], ["Mg", 0.7858, 0.8921, 0.7991], ["Hf", 0.0127, 0.8666, 0.5961], ["N", 0.0089, 0.5465, 0.4989], ["O", 0.9002, 0.3355, 0.7157], ["O", 0.1683, 0.6267, 0.8657], ["O", 0.7845, 0.1356, 0.7101], ["N", 0.9597, 0.6355, 0.5862], ["O", 0.5671, 0.6533, 0.7906], ["Hf", 0.2863, 0.5056, 0.8825], ["Mg", 0.7139, 0.3543, 0.5918], ["Hf", 0.7212, 0.31, 0.6902], ["O", 0.1801, 0.0445, 0.6655], ["Mg", 0.5939, 0.0419, 0.8525], ["O", 0.964, 0.064, 0.5063], ["Hf", 0.27, 0.2508, 0.936], ["O", 0.2861, 0.0098, 0.8567], ["Mg", 0.4618, 0.6707, 0.9207], ["N", 0.2243, 0.5681, 0.5796], ["O", 0.7826, 0.6237, 0.5088], ["O", 0.3079, 0.6155, 0.9348], ["Hf", 0.0012, 0.2982, 0.6156], ["N", 0.4269, 0.8893, 0.9706], ["O", 0.7676, 0.7207, 0.6692], ["N", 0.1806, 0.4092, 0.9238], ["O", 0.4883, 0.5352, 0.6346], ["N", 0.8103, 0.6102, 0.9267], ["O", 0.2938, 0.9232, 0.5607], ["O", 0.3941, 0.3707, 0.5854], ["O", 0.4031, 0.819, 0.7914], ["O", 0.5142, 0.0551, 0.9051], ["O", 0.3747, 0.5373, 0.7438], ["Mg", 0.8756, 0.1246, 0.8415], ["N", 0.4034, 0.8051, 0.8781], ["Hf", 0.4513, 0.7017, 0.743], ["O", 0.5955, 0.2838, 0.5625], ["O", 0.8772, 0.2449, 0.8858], ["O", 0.081, 0.7969, 0.5369], ["Hf", 0.891, 0.2063, 0.5359], ["O", 0.6481, 0.8133, 0.5222], ["O", 0.1629, 0.2029, 0.8766], ["Hf", 0.6752, 0.9846, 0.711], ["O", 0.537, 0.327, 0.682], ["O", 0.7765, 0.0914, 0.5602], ["Hf", 0.6509, 0.602, 0.6508], ["Mg", 0.7761, 0.2919, 0.9324], ["O", 0.2702, 0.6714, 0.5032], ["N", 0.5591, 0.108, 0.7347], ["O", 0.5573, 0.8527, 0.7285], ["Mg", 0.4888, 0.8567, 0.5421], ["Hf", 0.7628, 0.9427, 0.5211], ["O", 0.8724, 0.8172, 0.974], ["N", 0.6653, 0.0548, 0.4831], ["O", 0.1177, 0.8712, 0.8084], ["N", 0.0379, 0.5741, 0.7606], ["O", 0.6527, 0.7425, 0.8807], ["Hf", 0.1332, 0.6728, 0.7207], ["O", 0.9384, 0.1599, 0.6388]]}, "structure_after_r2scan": {"lattice_angstrom": [[11.782, 0.0, 0.0], [0.0, 11.782, 0.0], [0.0, 0.0, 32.28]], "sites_fractional": [["Ga", 0.9629, 0.9845, 0.4575], ["In", 0.2753, 0.2632, 0.4612], ["Ga", 0.0039, 0.5104, 0.4456], ["In", 0.2963, 0.8043, 0.456], ["Ga", 0.524, 0.9939, 0.4545], ["In", 0.7115, 0.2085, 0.4488], ["Ga", 0.3788, 0.5501, 0.4887], ["In", 0.7534, 0.7366, 0.4511], ["As", 0.115, 0.3624, 0.4128], ["As", 0.3963, 0.1303, 0.4104], ["As", 0.1111, 0.8779, 0.4175], ["As", 0.3786, 0.6288, 0.4154], ["As", 0.5937, 0.3732, 0.4172], ["As", 0.8804, 0.1205, 0.4082], ["As", 0.6149, 0.8593, 0.4076], ["As", 0.8814, 0.6203, 0.4023], ["Ga", 0.9978, 0.2474, 0.3636], ["In", 0.2499, 0.0057, 0.3681], ["Ga", 0.0064, 0.7563, 0.3644], ["In", 0.2474, 0.4985, 0.367], ["Ga", 0.503, 0.2533, 0.3644], ["In", 0.7472, 0.9945, 0.3634], ["Ga", 0.4966, 0.7409, 0.3638], ["In", 0.7324, 0.4794, 0.3659], ["As", 0.1151, 0.125, 0.3194], ["As", 0.385, 0.375, 0.3194], ["As", 0.1151, 0.625, 0.3194], ["As", 0.385, 0.875, 0.3194], ["As", 0.6151, 0.125, 0.3194], ["As", 0.885, 0.375, 0.3194], ["As", 0.6151, 0.625, 0.3194], ["As", 0.885, 0.875, 0.3194], ["Ga", 0.0, 0.0, 0.2737], ["In", 0.25, 0.25, 0.2737], ["Ga", 0.0, 0.5, 0.2737], ["In", 0.25, 0.75, 0.2737], ["Ga", 0.5, 0.0, 0.2737], ["In", 0.75, 0.25, 0.2737], ["Ga", 0.5, 0.5, 0.2737], ["In", 0.75, 0.75, 0.2737], ["As", 0.1151, 0.375, 0.2281], ["As", 0.385, 0.125, 0.2281], ["As", 0.1151, 0.875, 0.2281], ["As", 0.385, 0.625, 0.2281], ["As", 0.6151, 0.375, 0.2281], ["As", 0.885, 0.125, 0.2281], ["As", 0.6151, 0.875, 0.2281], ["As", 0.885, 0.625, 0.2281], ["Ga", 0.0, 0.25, 0.1825], ["In", 0.25, 0.0, 0.1825], ["Ga", 0.0, 0.75, 0.1825], ["In", 0.25, 0.5, 0.1825], ["Ga", 0.5, 0.25, 0.1825], ["In", 0.75, 0.0, 0.1825], ["Ga", 0.5, 0.75, 0.1825], ["In", 0.75, 0.5, 0.1825], ["As", 0.1151, 0.125, 0.1369], ["As", 0.385, 0.375, 0.1369], ["As", 0.1151, 0.625, 0.1369], ["As", 0.385, 0.875, 0.1369], ["As", 0.6151, 0.125, 0.1369], ["As", 0.885, 0.375, 0.1369], ["As", 0.6151, 0.625, 0.1369], ["As", 0.885, 0.875, 0.1369], ["Ga", 0.0039, 0.002, 0.0891], ["In", 0.2446, 0.2563, 0.0914], ["Ga", 0.9969, 0.5004, 0.0911], ["In", 0.2468, 0.7509, 0.0891], ["Ga", 0.5029, 0.9991, 0.0951], ["In", 0.7483, 0.2543, 0.0878], ["Ga", 0.4912, 0.5106, 0.0892], ["In", 0.7501, 0.7491, 0.0922], ["As", 0.1212, 0.3908, 0.044], ["As", 0.384, 0.12, 0.0537], ["As", 0.1129, 0.8769, 0.041], ["As", 0.3723, 0.6257, 0.0406], ["As", 0.6177, 0.3965, 0.0426], ["As", 0.8949, 0.1354, 0.0407], ["As", 0.6245, 0.8894, 0.0497], ["As", 0.8712, 0.6144, 0.0465], ["Ga", 0.9948, 0.2877, 0.9972], ["In", 0.2785, 0.9894, 0.0008], ["Ga", 0.9869, 0.7361, 0.0017], ["In", 0.2065, 0.5294, 0.9846], ["Ga", 0.5043, 0.2449, 0.0133], ["In", 0.7978, 0.9681, 0.0017], ["Ga", 0.4934, 0.7753, 0.0064], ["In", 0.7103, 0.5535, 0.9891], ["Mg", 0.9008, 0.6622, 0.7871], ["N", 0.5644, 0.6136, 0.7107], ["Mg", 0.4666, 0.3547, 0.5294], ["Hf", 0.5344, 0.4088, 0.8651], ["N", 0.9138, 0.3796, 0.9579], ["Hf", 0.0051, 0.8595, 0.8581], ["N", 0.4941, 0.372, 0.7992], ["Mg", 0.006, 0.0471, 0.6726], ["O", 0.2362, 0.4555, 0.8255], ["O", 0.6264, 0.3364, 0.9106], ["O", 0.9838, 0.6529, 0.6845], ["Mg", 0.5659, 0.0105, 0.9656], ["Hf", 0.2645, 0.0397, 0.6158], ["Mg", 0.1064, 0.0926, 0.5376], ["O", 0.7858, 0.5858, 0.7512], ["N", 0.2616, 0.0719, 0.9425], ["O", 0.3131, 0.0364, 0.7353], ["Mg", 0.2691, 0.8559, 0.8355], ["O", 0.9095, 0.2654, 0.8061], ["O", 0.0818, 0.0084, 0.5898], ["N", 0.4518, 0.5464, 0.8778], ["O", 0.6948, 0.5261, 0.5872], ["Hf", 0.8925, 0.508, 0.7067], ["O", 0.4022, 0.7255, 0.572], ["Mg", 0.0301, 0.9555, 0.7661], ["O", 0.6798, 0.2414, 0.6363], ["Hf", 0.3742, 0.954, 0.9144], ["N", 0.2657, 0.1563, 0.5677], ["O", 0.8439, 0.8571, 0.5681], ["O", 0.9149, 0.9133, 0.6484], ["O", 0.0443, 0.115, 0.734], ["Mg", 0.8483, 0.4577, 0.519], ["Mg", 0.7666, 0.102, 0.6271], ["Mg", 0.5024, 0.9906, 0.6295], ["O", 0.8192, 0.3059, 0.4926], ["Mg", 0.4969, 0.2658, 0.6169], ["O", 0.602, 0.1688, 0.9771], ["Mg", 0.089, 0.5347, 0.8262], ["N", 0.2859, 0.4073, 0.5065], ["O", 0.7026, 0.9392, 0.9467], ["O", 0.1261, 0.8617, 0.9018], ["N", 0.7007, 0.4813, 0.8354], ["Mg", 0.8367, 0.3707, 0.8447], ["O", 0.0486, 0.2472, 0.5561], ["Mg", 0.7609, 0.6305, 0.8648], ["Mg", 0.6868, 0.7313, 0.7279], ["Hf", 0.3287, 0.3977, 0.7786], ["Mg", 0.1751, 0.7165, 0.9214], ["N", 0.2978, 0.31, 0.7183], ["Hf", 0.9004, 0.1862, 0.754], ["Mg", 0.2028, 0.1697, 0.7429], ["O", 0.4988, 0.0155, 0.566], ["Mg", 0.4555, 0.9789, 0.7701], ["Hf", 0.3494, 0.063, 0.5211], ["N", 0.7541, 0.4708, 0.6682], ["Hf", 0.9572, 0.5326, 0.9317], ["N", 0.0792, 0.8517, 0.7176], ["O", 0.4627, 0.1135, 0.8168], ["N", 0.3828, 0.2923, 0.8865], ["O", 0.8592, 0.8652, 0.4813], ["O", 0.4433, 0.1965, 0.5061], ["N", 0.8644, 0.3584, 0.5756], ["O", 0.1594, 0.3284, 0.6245], ["N", 0.4934, 0.5413, 0.5309], ["O", 0.7852, 0.8662, 0.7384], ["O", 0.3458, 0.9123, 0.6476], ["O", 0.2524, 0.2379, 0.7947], ["O", 0.0768, 0.2108, 0.9554], ["Mg", 0.5114, 0.2266, 0.9284], ["N", 0.4091, 0.9171, 0.4868], ["Mg", 0.5875, 0.1391, 0.5383], ["Hf", 0.7194, 0.7686, 0.9386], ["Mg", 0.1626, 0.537, 0.5197], ["N", 0.5927, 0.6899, 0.9703], ["N", 0.867, 0.7633, 0.835], ["Hf", 0.0886, 0.6046, 0.6267], ["Hf", 0.4239, 0.1928, 0.7001], ["N", 0.0653, 0.6402, 0.9645], ["O", 0.9696, 0.016, 0.8721], ["O", 0.9847, 0.4582, 0.6465], ["O", 0.6251, 0.728, 0.6043], ["Hf", 0.2345, 0.7608, 0.5625], ["O", 0.6159, 0.9109, 0.8214], ["Hf", 0.5226, 0.7746, 0.8396], ["Hf", 0.3894, 0.553, 0.5864], ["N", 0.4055, 0.1359, 0.6431], ["O", 0.209, 0.1075, 0.4888], ["O", 0.6808, 0.3396, 0.7543], ["Mg", 0.1285, 0.0391, 0.9011], ["Hf", 0.9355, 0.6961, 0.5307], ["Hf", 0.6365, 0.4998, 0.7794], ["O", 0.1373, 0.773, 0.6182], ["Mg", 0.2024, 0.3954, 0.6775], ["Mg", 0.4506, 0.4817, 0.6963], ["O", 0.6926, 0.1564, 0.8279], ["O", 0.974, 0.4566, 0.8718], ["O", 0.8848, 0.0323, 0.7888], ["Hf", 0.2312, 0.3156, 0.5676], ["O", 0.1852, 0.5592, 0.6779], ["Hf", 0.6307, 0.6472, 0.5498], ["Mg", 0.9079, 0.8057, 0.695], ["O", 0.2918, 0.7534, 0.7191], ["Hf", 0.2445, 0.9133, 0.6996], ["N", 0.6636, 0.9767, 0.6515], ["O", 0.3959, 0.2854, 0.9734], ["Hf", 0.5852, 0.2164, 0.7864], ["Mg", 0.8514, 0.5168, 0.6115], ["Mg", 0.7429, 0.8376, 0.6262], ["Hf", 0.0305, 0.3011, 0.9042], ["Hf", 0.3141, 0.1743, 0.8455], ["Mg", 0.7797, 0.8955, 0.8012], ["Hf", 0.0005, 0.8688, 0.5974], ["N", 0.9979, 0.548, 0.5013], ["O", 0.8923, 0.3399, 0.7177], ["O", 0.1598, 0.6264, 0.8704], ["O", 0.7747, 0.1387, 0.7133], ["N", 0.947, 0.6461, 0.5885], ["O", 0.5558, 0.6554, 0.7936], ["Hf", 0.2802, 0.5064, 0.8858], ["Mg", 0.7002, 0.3575, 0.5932], ["Hf", 0.7097, 0.309, 0.6919], ["O", 0.1677, 0.0434, 0.6662], ["Mg", 0.5852, 0.0475, 0.8536], ["O", 0.9524, 0.0661, 0.5082], ["Hf", 0.2636, 0.2523, 0.9378], ["O", 0.2786, 0.0119, 0.8601], ["Mg", 0.4572, 0.6722, 0.9224], ["N", 0.2123, 0.5722, 0.5817], ["O", 0.7709, 0.6277, 0.5113], ["O", 0.3031, 0.6179, 0.9381], ["Hf", 0.9889, 0.3034, 0.616], ["N", 0.4234, 0.8929, 0.9731], ["O", 0.7589, 0.722, 0.6713], ["N", 0.1731, 0.4101, 0.9277], ["O", 0.4743, 0.5401, 0.638], ["N", 0.8076, 0.612, 0.9292], ["O", 0.2834, 0.9254, 0.5615], ["O", 0.3816, 0.3743, 0.5879], ["O", 0.3967, 0.8261, 0.7936], ["O", 0.5084, 0.0572, 0.9071], ["O", 0.3651, 0.5424, 0.747], ["Mg", 0.8685, 0.1281, 0.8433], ["N", 0.397, 0.8076, 0.8805], ["Hf", 0.4437, 0.7072, 0.7451], ["O", 0.5828, 0.2873, 0.5635], ["O", 0.869, 0.2465, 0.8884], ["O", 0.0704, 0.7993, 0.5382], ["Hf", 0.8807, 0.2114, 0.5363], ["O", 0.6374, 0.8192, 0.5253], ["O", 0.1564, 0.204, 0.8794], ["Hf", 0.6671, 0.9879, 0.7124], ["O", 0.5288, 0.3297, 0.686], ["O", 0.7657, 0.0978, 0.5611], ["Hf", 0.6392, 0.6056, 0.653], ["Mg", 0.7694, 0.2933, 0.9347], ["O", 0.2613, 0.6733, 0.5046], ["N", 0.5494, 0.1103, 0.7364], ["O", 0.5497, 0.8555, 0.7305], ["Mg", 0.4765, 0.8614, 0.544], ["Hf", 0.7532, 0.9467, 0.5226], ["O", 0.8662, 0.8171, 0.9775], ["N", 0.6551, 0.0585, 0.4844], ["O", 0.1105, 0.8793, 0.812], ["N", 0.0407, 0.585, 0.7664], ["O", 0.6425, 0.74, 0.8834], ["Hf", 0.1257, 0.6753, 0.7233], ["O", 0.9248, 0.1667, 0.6401]]}, "definitions": "The barrier for holes is the channel's valence edge less the insulator's, and that for electrons is the insulator's conduction edge less the channel's. By our own rule, the glass's valence edge passes over one filled level for every 20 anions, which in oxides usually puts it 0.2 to 0.7 eV under the highest, and with nitrogen can put it further. Its conduction edge passes over up to as many empty levels that are spread over fewer than ten atoms.", "run_times": ["r²SCAN and HSE06 on the channel's crystal in our DFT code (8 atoms): 279 s on 16 vCPUs (AMD EPYC).", "melt, quench and vibrations of the glass with PET-MAD, 6 runs (115 atoms): 2,309 to 3,335 s each on 4 vCPUs (AMD EPYC).", "r²SCAN relaxation of the glass in our DFT code, 6 runs (115 atoms): 183 to 632 s each on 16 vCPUs (AMD EPYC, Intel Xeon).", "levels of the glass in our DFT code, once with HSE06 and twice with dielectric-dependent PBE0, 6 runs (115 atoms): 439 to 1,338 s each on 16 vCPUs (AMD EPYC, Intel Xeon).", "melt and quench of the insulator on the channel with PET-MAD, 10 runs (255 atoms): 641 to 2,987 s each on 16 vCPUs (AMD EPYC, Intel Xeon).", "r²SCAN relaxation of the stack in our DFT code, 10 runs (255 atoms): 473 to 899 s each on 16 vCPUs (AMD EPYC, Intel Xeon)."]}